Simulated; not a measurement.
{"formula": "Ba2PtGe", "space_group": "P2_1/m", "property": "band gap", "method": {"name": "HSE06, without phonons or spin–orbit coupling, but for the values that name the coupling", "program": "dft", "known_error": "In our tests HSE06 closed several narrow gaps, of up to 0.3 eV, and an optical one of 0.75 eV. A zero can also be false where the real crystal has a lower symmetry."}, "structure": {"cell": {"a": 5.972, "b": 4.704, "c": 9.221, "beta": 100.87}, "sites": [["Ba", "2e", 0.2205, 0.25, 0.4365], ["Ba", "2e", 0.7244, 0.25, 0.9185], ["Pt", "2e", 0.1769, 0.25, 0.7748], ["Ge", "2e", 0.6894, 0.25, 0.2668]], "relaxed_in": "r²SCAN", "starting_structure": "a guess, made by putting other elements into a known structure and scaling its cell"}, "values": {"band_gap_eV": 0.0, "band_gap_with_spin_orbit_eV": 0.0}, "ground_state": {"method": "r²SCAN", "program": "dft", "energy_above_hull_meV_per_atom": 46, "band_gap_eV": 0.0, "band_gap_with_spin_orbit_eV": 0.0, "magnetic_order": "none"}, "notes_on_the_results": {"notes": ["The valence and conduction bands overlap, by at least 0.05 eV.", "When HSE06 is made self-consistent with spin–orbit coupling, any gap is still under 0.05 eV."]}, "run_times": {"this_property": ["HSE06 single point with band energies (8 atoms, 64 k-points, bands at 9 k-points): 27 s on 16 vCPUs (AMD EPYC).", "HSE06+SOC single point with band energies (8 atoms, 64 k-points, bands at 2 k-points): 1.9 min on 32 vCPUs (AMD EPYC).", "Together these used 67 vCPU-minutes."]}}